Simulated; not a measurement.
{"formula": "Ca3Ni3Cu", "space_group": "Cmcm", "property": "electric field gradients and quadrupole couplings", "method": {"name": "r²SCAN", "program": "our DFT code", "known_error": "In our tests on 74 crystals, 83 quadrupole couplings of various elements lay typically 10% from the measured ones, and within 25% four times in five, though small ones can be far off."}, "notes": ["The gradients are for atoms at rest. Vzz is the tensor's principal value of largest size. A coupling is the size of eQVzz/h, for the isotope's tabulated quadrupole moment Q (Stone, IAEA, INDC(NDS)-0833, 2021). A site's number counts its element's sites in the structure's order."], "caution": "Some of these results are doubtful; see the notes after them.", "structure": {"cell": {"a": 4.192, "b": 10.116, "c": 12.648}, "sites": [["Ca", "4c", 0, 0.0153, 0.25], ["Ca", "8f", 0, 0.2733, 0.6035], ["Ni", "4c", 0, 0.3287, 0.25], ["Ni", "8f", 0, 0.4372, 0.0842], ["Cu", "4a", 0, 0, 0]], "relaxed_in": "r²SCAN", "starting_structure": "a calculated one from the Alexandria database"}, "values": {"sites": {"Ca1": {"Vzz_1e21_V_per_m2": 0.95, "asymmetry": 0.43, "isotope": "43Ca", "quadrupole_coupling_size_MHz": 0.938, "highest_NQR_line_MHz": 0.197}, "Ca2": {"Vzz_1e21_V_per_m2": 2.73, "asymmetry": 0.84, "isotope": "43Ca", "quadrupole_coupling_size_MHz": 2.7, "highest_NQR_line_MHz": 0.534}, "Ni1": {"Vzz_1e21_V_per_m2": -1.66, "asymmetry": 0.41, "isotope": "61Ni", "quadrupole_coupling_size_MHz": 6.5, "highest_NQR_line_MHz": 3.34}, "Ni2": {"Vzz_1e21_V_per_m2": 2.83, "asymmetry": 0.15, "isotope": "61Ni", "quadrupole_coupling_size_MHz": 11.1, "highest_NQR_line_MHz": 5.57}, "Cu": {"Vzz_1e21_V_per_m2": -3.93, "asymmetry": 0.71, "Vzz_axis": "along a", "isotope": "63Cu", "quadrupole_coupling_size_MHz": 20.9, "highest_NQR_line_MHz": 11.3}}}, "ground_state": {"method": "r²SCAN", "program": "our DFT code", "energy_above_hull_meV_per_atom": 25, "magnetic_order": "none"}, "notes_on_the_results": {"notes": ["By Löwdin's projections, Cu's d orbitals hold 9.75 electrons, and dxy + dx²−y² − (dxz + dyz)/2 − dz² is +0.04, with z along the axis of Vzz. These counts move charge from anions to cations, so they compare only between sites with like neighbours, and to about 0.03 electron. A positive imbalance makes Vzz more positive, but uneven p orbitals, which aren't counted, often outweigh it.", "The gradient at Ni1 and Ni2 is less sure than the known error says. In our repeats of gradients over 0.3 × 10²¹ V/m² that passed our other checks, our DFT code's and VASP's sizes differed by over a quarter at 17 of 48 sites of Ni and 12 of 44 of Ir, against 4% of all others.", "At Ca1, Ca2, Ni1 and Ni2, a coarser mesh of k-points may change the gradient by up to a quarter, or by 0.04 × 10²¹ V/m² where it is small.", "Where the asymmetry is near 1, Vzz's sign and axis say little."]}, "run_times": {"this_property": ["Our DFT code, r²SCAN single point with electric field gradients, 2 runs (14 atoms): 19 s (324 k-points) and 34 s (768 k-points) on 16 vCPUs (AMD EPYC).", "Our DFT code, r²SCAN single point (14 atoms, 324 k-points): 26 s on 16 vCPUs (AMD EPYC).", "Together these used 21 vCPU-minutes."]}}